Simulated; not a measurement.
{"formula": "Ti3NiGa2", "space_group": "P4/mmm", "property": "Bader charges", "method": {"name": "r²SCAN, with Bader's analysis of the density", "program": "our DFT code", "known_error": "In our tests on over 100 crystals, our DFT code's and VASP's mean charges of an element differed by 0.01 e in the median, and by about 0.3 e at most, in perchlorates, where our DFT code's match a calculation with all the electrons."}, "notes": ["Sites are numbered by element in the order of the structure's list, and are given only where an element's atoms differ by 0.05 e or more.", "A Bader charge is not an oxidation state: in a salt it's usually smaller, and in an alloy it also counts how the atoms share the space.", "Our own script averages the atoms' charges, and gives any maximum of the density on a bond between two like atoms of a non-metal or metalloid to those atoms.", "Electrons between the atoms, as in an electride, count as an atom's unless the density has a maximum there."], "caution": "The crystal's structure or ground state is in some doubt; see the notes after the results.", "structure": {"cell": {"a": 2.775, "c": 11.493}, "sites": [["Ti", "1a", 0, 0, 0], ["Ti", "2g", 0, 0, 0.3492], ["Ni", "1d", 0.5, 0.5, 0.5], ["Ga", "2h", 0.5, 0.5, 0.1734]], "relaxed_in": "r²SCAN", "starting_structure": "a calculated one from the Alexandria database"}, "values": {"mean_charges_e": {"Ti": 1.07, "Ni": -1.27, "Ga": -0.97}, "charges_of_unlike_sites_e": {"Ti1": 0.95, "Ti2": 1.13}, "mean_basin_volumes_Å3": {"Ti": 11.3, "Ni": 16.6, "Ga": 19.0}}, "ground_state": {"method": "r²SCAN", "program": "our DFT code", "energy_above_hull_meV_per_atom": 72, "magnetic_order": "antiferromagnetic", "kind_of_order_is_decided_in_this_method": false}, "notes_on_the_results": {"notes": ["The remaining notes are on the crystal's structure and ground state.", "The magnetic order is undecided, since the lowest states are too close to rank with confidence. DFT often gives a metal weak moments that the real one lacks, so this one's may not be real."]}, "run_times": {"this_property": ["Our DFT code, r²SCAN single point with Bader charges (12 atoms, 648 k-points, spin-polarised): 21 s on 16 vCPUs (AMD EPYC)."]}}